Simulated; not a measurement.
{"formula": "Cu2ZnTe3", "space_group": "Cc", "property": "Bader charges", "method": {"name": "r²SCAN+rVV10, with Bader's analysis of the density", "program": "our DFT code", "known_error": "In our tests on over 100 crystals, our DFT code's and VASP's mean charges of an element differed by 0.01 e in the median, and by about 0.3 e at most, in perchlorates, where our DFT code's match a calculation with all the electrons."}, "notes": ["Sites are numbered by element in the order of the structure's list, and are given only where an element's atoms differ by 0.05 e or more.", "A Bader charge is not an oxidation state: in a salt it's usually smaller, and in an alloy it also counts how the atoms share the space.", "Our own script averages the atoms' charges, and gives any maximum of the density on a bond between two like atoms of a non-metal or metalloid to those atoms.", "Electrons between the atoms, as in an electride, count as an atom's unless the density has a maximum there.", "The values leave out spin–orbit coupling."], "structure": {"cell": {"a": 7.248, "b": 12.438, "c": 7.241, "beta": 109.67}, "sites": [["Cu", "4a", 0, 0.0825, 0], ["Cu", "4a", 0.0031, 0.2482, 0.5005], ["Zn", "4a", 0.0024, 0.4147, 0.0027], ["Te", "4a", 0.3706, 0.088, 0.1203], ["Te", "4a", 0.3724, 0.2561, 0.631], ["Te", "4a", 0.3853, 0.4172, 0.1309]], "relaxed_in": "r²SCAN+rVV10", "starting_structure": "a calculated one from the Alexandria database"}, "values": {"mean_charges_e": {"Cu": 0.22, "Zn": 0.52, "Te": -0.32}, "charges_of_unlike_sites_e": {"Te1": -0.38, "Te2": -0.29, "Te3": -0.29}, "mean_basin_volumes_Å3": {"Cu": 16.3, "Zn": 16.7, "Te": 34.8}}, "ground_state": {"method": "r²SCAN+rVV10", "program": "our DFT code", "energy_above_hull_meV_per_atom": 49, "magnetic_order": "none"}, "run_times": {"this_property": ["Our DFT code, r²SCAN+rVV10 single point with Bader charges (12 atoms, 288 k-points): 72 s on 16 vCPUs (Intel Xeon)."]}}